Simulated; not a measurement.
{"formula": "Pt8Zn2Si", "space_group": "C2/m", "property": "electric field gradients and quadrupole couplings", "method": {"name": "r²SCAN", "program": "dft", "known_error": "These runs use's own PAW data, which differ from the ground state's."}, "notes": ["The gradients are for atoms at rest. Vzz is the tensor's principal value of largest size. A coupling is the size of eQVzz/h, for the isotope's tabulated quadrupole moment Q (Stone, IAEA, INDC(NDS)-0833, 2021). A site's number counts its element's sites in the structure's order.", "Spin–orbit coupling is left out, which can move the gradients at and beside Pt. In our tests it moved some heavy elements' by next to nothing, and Bi's in Bi₂Se₃ by over half."], "caution": "Some of these results are doubtful; see the notes after them.", "structure": {"cell": {"a": 16.253, "b": 3.995, "c": 5.425, "beta": 108.18}, "sites": [["Pt", "4i", 0.109, 0, 0.4219], ["Pt", "4i", 0.1404, 0, 0.9588], ["Pt", "4i", 0.2844, 0, 0.6988], ["Pt", "4i", 0.4832, 0, 0.2463], ["Zn", "4i", 0.3143, 0, 0.2543], ["Si", "2a", 0, 0, 0]], "relaxed_in": "r²SCAN", "starting_structure": "a calculated one from the Alexandria database"}, "values": {"sites": {"Pt1": {"Vzz_1e21_V_per_m2": -5.77, "asymmetry": 0.17, "Vzz_axis": "towards a neighbouring Si"}, "Pt2": {"Vzz_1e21_V_per_m2": 10.0, "asymmetry": 0.38, "Vzz_axis": "towards a neighbouring Si"}, "Pt3": {"Vzz_1e21_V_per_m2": -4.46, "asymmetry": 0.44, "Vzz_axis": "along b"}, "Pt4": {"Vzz_1e21_V_per_m2": -5.05, "asymmetry": 0.63, "Vzz_axis": "at 83° to its shortest bond (to Si)"}, "Zn": {"Vzz_1e21_V_per_m2": 4.25, "asymmetry": 0.54, "isotope": "67Zn", "quadrupole_coupling_size_MHz": 12.5, "highest_NQR_line_MHz": 3.57}, "Si": {"Vzz_1e21_V_per_m2": -1.59, "asymmetry": 0.73}}}, "ground_state": {"method": "r²SCAN", "program": "dft", "energy_above_hull_meV_per_atom": 83, "magnetic_order": "none"}, "notes_on_the_results": {"notes": ["By Löwdin's projections in the DFT code, Pt1's d orbitals hold 9.09 electrons, and dxy + dx²−y² − (dxz + dyz)/2 − dz² is +0.13, with z along the axis of Vzz; Pt2's d orbitals hold 9.10 electrons, and dxy + dx²−y² − (dxz + dyz)/2 − dz² is +0.04, with z along the axis of Vzz; Pt4's d orbitals hold 9.03 electrons, and dxy + dx²−y² − (dxz + dyz)/2 − dz² is −0.10, with z along the axis of Vzz. These counts move charge from anions to cations, so they compare only between sites with like neighbours, and to about 0.03 electron. A positive imbalance makes Vzz more positive, but uneven p orbitals, which aren't counted, often outweigh it.", "The gradient at Pt1, Pt2, Pt3 and Pt4 is what is left of large parts that cancel.", "At Zn and Si, a coarser mesh of k-points may change the gradient by up to a quarter, or by 0.04 × 10²¹ V/m² where it is small.", "We haven't compared a gradient at Pt1, Pt2, Pt3 and Pt4 with measurement, so the known error doesn't cover it."]}, "run_times": {"this_property": ["r²SCAN single point with electric field gradients (11 atoms, 1,296 k-points): 94 s on 16 vCPUs (Intel Xeon).", "r²SCAN single point with electric field gradients on a coarser k-mesh as a check (11 atoms, 560 k-points): 2.0 min on 4 vCPUs (Intel Xeon).", "r²SCAN single point (11 atoms, 560 k-points): 31 s on 16 vCPUs (Intel Xeon).", "Together these used 41 vCPU-minutes."]}}